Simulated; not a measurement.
{"formula": "FeGa3", "space_group": "P4_2/mnm", "property": "the gap in a hybrid whose exact exchange follows the crystal's screening at every distance", "method": {"name": "a range-separated dielectric-dependent hybrid, starting from the crystal as relaxed in r²SCAN", "program": "dft", "run_in": "DD-RSH-CAM with spin–orbit coupling", "in_general": "DD-RSH-CAM (Chen et al., 2018, Phys. Rev. Materials 2, 073803) has full exact exchange at short range, and at long range a share 1/ε∞, by r²SCAN. Elements beyond Ni bring spin–orbit coupling, except beside some lanthanides. Zero-point motion is omitted. On 37 semiconductors without O or Cu, at measured cells, its mean error was 0.16 eV, and plain HSE06's 0.22. Many oxides' gaps are 0.5 to 1 eV too wide. The DFT code gives the permittivity, the screening and the levels. Our own scripts fit the range, and find the band edges, taking levels between the k-mesh's points from a like hybrid of shorter range.", "caveats": ["Where a band edge is made of d levels whose shell isn't full, DD-RSH-CAM's gap can be far too wide: by 1 to 3 eV in the monoxides from MnO to NiO (Liu et al., 2020, J. Phys.: Condens. Matter 32, 015502). In our tests it is 0.7 eV too wide in TiO₂, whose shell is empty, and in LiCoO₂, whose cobalt has no moment, it is 6.5 eV where HSE06 gives 4.2."]}, "notes": ["The DFT code calculated the crystal as relaxed in r²SCAN, with no atom moved, and made its orbitals self-consistent in the dielectric-dependent hybrid DD-RSH-CAM. Here its share of exact exchange falls from 100% at short range to 4.5% at long range, and the rest is PBE's. The share is half way down when two electrons are 0.36 Å apart.", "Where a band edge is made of d levels whose shell isn't full, DD-RSH-CAM's gap can be far too wide: by 1 to 3 eV in the monoxides from MnO to NiO (Liu et al., 2020, J. Phys.: Condens. Matter 32, 015502). In our tests it is 0.7 eV too wide in TiO₂, whose shell is empty, and in LiCoO₂, whose cobalt has no moment, it is 6.5 eV where HSE06 gives 4.2."], "structure": {"cell": {"a": 6.185, "c": 6.495}, "sites": [["Fe", "4f", 0.157, 0.157, 0], ["Ga", "4c", 0, 0.5, 0], ["Ga", "8j", 0.3447, 0.3447, 0.2637]], "relaxed_in": "r²SCAN", "starting_structure": "a measured one from the Crystallography Open Database"}, "values": {"band_gap_by_DD-RSH-CAM_in_eV": 0.67, "excess_of_the_least_direct_gap_over_the_band_gap_by_DD-RSH-CAM_in_eV": 0.08, "electronic_permittivity_by_r²SCAN": 22.26, "inverse_range_of_the_screening_in_Å⁻¹": 1.34}, "notes_on_the_results": {"notes": ["The share at long range is the inverse of the electronic permittivity, which by perturbation theory in r²SCAN is 22.3, the mean of the principal values 22.2, 22.3 and 22.3.", "The inverse range, μ = 1.34 Å⁻¹, is fitted to the screening, as calculated at 1044 wavevectors in the random-phase approximation on r²SCAN's bands.", "Band gap in DD-RSH-CAM, with spin–orbit coupling: 0.67 eV, indirect, from a point near k = (0.33, 0.33, 0) to Γ. The least direct gap is 0.76 eV, at Γ. Without the coupling the band gap is 0.78 eV. Here k is in the reciprocal axes of the conventional cell."]}, "run_times": {"this_calculation": ["r²SCAN DFPT permittivity and Born charges with their ground state (16 atoms, 5×5×5 k-mesh, 10×10×10 k-mesh for the field's response in a reduced basis): 6.2 min on 16 vCPUs (Intel Xeon).", "RPA@r²SCAN dielectric matrix at one q-point with its ground state (16 atoms, 2 k-points, 1,037 empty bands, 150 eV screening cutoff): 14 s on 16 vCPUs (AMD EPYC).", "DD-RSH-CAM single point (16 atoms, 54 k-points): 87 s on 16 vCPUs (AMD EPYC).", "DD-RSH-CAM's screened stand-in single point with band energies (16 atoms, 54 k-points, bands at 6 k-points): 2.0 min on 16 vCPUs (AMD EPYC).", "r²SCAN+SOC single point with band energies (16 atoms, 48 k-points, with a search for the band edges over many further k-points): 4.6 min on 16 vCPUs (AMD EPYC).", "DD-RSH-CAM+SOC single point (16 atoms, 54 k-points): 12 min on 32 vCPUs (AMD EPYC).", "DD-RSH-CAM's screened stand-in+SOC single point with band energies (16 atoms, 54 k-points, bands at 2 k-points): 22 min on 16 vCPUs (AMD EPYC).", "Together these used 16 vCPU-hours."]}}